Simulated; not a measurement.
{"formula": "AgTa(PO4)2", "space_group": "C2/m", "property": "relaxed structure and formation energy", "method": {"name": "r²SCAN", "program": "dft", "known_error": "On oxides and halides in our tests, it missed measured formation enthalpies by 0.07 eV per atom and volumes by 1% on average. Its competing phases and elements may have used one too. Put on one zero, their energies agreed within 0.13 meV per atom in nine of ten, but about one magnetic run in fifty ended in another state."}, "notes": ["The values with spin–orbit coupling rest on a further run, with no atom moved. All the others leave it out.", "The hull is built from a list of measured and predicted phases of these elements, in the same method. Most of those were relaxed by a learned potential and then loosely by DFT, which in a few left the potential's cell as it was.", "In our tests the cohesive energies of 22 transition metals missed by 0.4 eV per atom on average, and a compound carries its elements' errors in proportion.", "A label such as O1 counts that element's sites, in the structure's order.", "The formation energy is relative to fcc Ag, bcc Ta, black P (measured enthalpies usually start from red P or else from white P, which lies higher) and O₂ molecules.", "Our list of phases has no other structure of this formula, so none was compared.", "r²SCAN puts Cu's and Ag's filled d levels too high, so such a compound's gap is typically 0.8 to 1.5 eV too narrow, and can close.", "With spin–orbit coupling a gap in r²SCAN is usually too narrow, so it needn't be nearer the real one than the gap without."], "caution": "Some of these results are doubtful; see the notes after them.", "structure": {"cell": {"a": 8.653, "b": 5.262, "c": 8.106, "beta": 99.32}, "sites": [["Ag", "2a", 0, 0, 0], ["Ta", "2c", 0, 0, 0.5], ["P", "4i", 0.3159, 0, 0.2907], ["O", "4i", 0.1984, 0, 0.417], ["O", "4i", 0.239, 0, 0.1135], ["O", "8j", 0.0778, 0.2643, 0.6653]], "relaxed_in": "r²SCAN", "before_relaxation": {"source": "a calculated one from the Alexandria database", "space_group": "C2/m", "cell": {"a": 8.924, "b": 5.295, "c": 8.757, "beta": 102.43}, "sites": [["Ag", "2a", 0, 0, 0], ["Ta", "2c", 0, 0, 0.5], ["P", "4i", 0.3011, 0, 0.3004], ["O", "4i", 0.1803, 0, 0.4061], ["O", "4i", 0.2304, 0, 0.1291], ["O", "8j", 0.095, 0.2644, 0.6506]]}}, "values": {"formation_energy_eV_per_atom": -2.338, "energy_above_hull_meV_per_atom": 13, "cohesive_energy_eV_per_atom": 5.7, "band_gap_eV": 2.68, "gap_is_direct": false, "least_direct_gap_eV": 2.74, "density_g_per_cm3": 4.37, "volume_Å3_per_atom": 15.17, "magnetic_order": "none", "formation_energy_with_spin_orbit_eV_per_atom": -2.336, "band_gap_with_spin_orbit_eV": 2.56, "least_direct_gap_with_spin_orbit_eV": 2.61, "dimensions_of_bonding": 3, "is_polar": false, "nearest_neighbours_Å": {"P–O": 1.48, "Ta–O": 1.94, "Ag–O": 2.12}, "neighbours": {"Ag": "2 O at 2.12 Å (180° apart)", "Ta": "6 O (2 at 1.94 and 4 at 1.97 Å) [TaO₆ octahedron]", "P": "4 O (1 at 1.48, 2 at 1.55 and 1 at 1.56 Å)", "O1": "1 P at 1.56 Å and 1 Ta at 1.94 Å (P–O–Ta 159°)", "O2": "1 P at 1.48 Å and 1 Ag at 2.12 Å (P–O–Ag 132°)", "O3": "1 P at 1.55 Å and 1 Ta at 1.97 Å (P–O–Ta 148°)"}, "lowest_mixture_of_other_formulas": [{"formula": "TaO(PO4)", "space_group": "Pnma", "share_of_atoms": 0.583, "formation_energy_eV_per_atom": -2.812, "structure_is_from": "the Materials Project"}, {"formula": "AgPO3", "space_group": "P2_1/c", "share_of_atoms": 0.417, "formation_energy_eV_per_atom": -1.708, "structure_is_from": "the Materials Project"}], "energy_above_that_mixture_meV_per_atom": 13}, "notes_on_the_results": {"notes": ["DFT reaches this structure both by itself and after a learned potential has taken the relaxation's first steps. No distortion of lower symmetry was looked for, except any that an order of spins or orbitals brings, so the crystal may be unstable against one.", "In a separate calculation of its elastic constants at 0 K, a strain lowered the structure's energy, so it came out mechanically unstable. These values are for it undistorted.", "No moments survive from a start with parallel spins.", "The band gap is indirect, from the zone-boundary point k = (0.5, 0.5, −0.5) to Γ. The least direct gap lies at Γ. Here k is in the reciprocal axes of the conventional cell."]}, "run_times": {"relaxation_and_ground_state": ["The learned potential PET-MAD, first guess at the structure, which DFT may not use (12 atoms): 17 s on 4 vCPUs (AMD EPYC).", "r²SCAN single point, 4 runs (12 atoms): from 7 s (36 k-points) to 16 s (240 k-points) on 4 vCPUs (AMD EPYC), summing to 47 s.", "r²SCAN relaxation, 3 runs (12 atoms): from 9 s (36 k-points, 2 steps) to 18 s (63 k-points, 7 steps) on 4 vCPUs (AMD EPYC), summing to 42 s.", "r²SCAN single point with band energies (12 atoms, 63 k-points, bands at 103 k-points): 5 s on 16 vCPUs (AMD EPYC).", "r²SCAN single point with band energies (12 atoms, 63 k-points, bands at 45 k-points): 13 s on 4 vCPUs (AMD EPYC).", "r²SCAN+SOC single point with band energies, 2 runs (12 atoms, 36 k-points): 5 s (bands at 11 k-points) and 7 s (with a search for the band edges over many further k-points) on 16 vCPUs (AMD EPYC).", "Together these used 12 vCPU-minutes."]}}